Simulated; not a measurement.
{"material": "amorphous SiO₂/largely crystalline HfO₂ with an oxide layer of 50% Al and 50% Eu", "family": "dipole layers between amorphous silica and largely crystalline hafnia", "design": {"dopant": "Eu", "codopant": "Al", "share": 50}, "added_cations_1e14_per_cm2": {"Al": 3.63, "Eu": 3.63}, "method": "Learned potentials made this structure. NEP89 quenched the two films, and PET-MAD relaxed them, and then, with every mass set to 25 u, melted the middle of the stack at 5000 K, held it at 3200 K for 4.5 ps, cooled it to 1400 K in 9 ps and then to 100 K, and relaxed it. r²SCAN in VASP at 420 eV (PAW, Γ point, dipole correction) then relaxed it for up to 12 steps, towards 0.12 eV/Å. Atoms tagged 0 stayed where the potentials put them, and those tagged 2 moved as one body. A threshold shift is the vacuum step of a blank, which is the same stack with a layer of HfO₂, less this stack's. The learned potential is poor for open 4f shells, so it melted Y in place of Eu, and only the DFT relaxation tells the two apart. There Eu is trivalent, with its 4f electrons held in the core, so their levels are left out of the gap. Our DFT code has no PAW file of Eu, Gd or Yb with 4f in the core, so VASP calculated these cells. The undoped ones are our DFT code's.", "check_against_measurements": "This method missed its check: for six elements, differences between mean shifts were 0.32 V off, where 0.25 was allowed and predicting no change gives 0.44. That supports a large change's direction, and not its size. The other quantities are unchecked. Measured with Al alone, in other stacks: +40 mV for each 10¹⁴/cm² (Suarez-Segovia et al., IEEE Electron Device Letters), and +0.12 V for 0.56 nm of its oxide (Zheng et al., IEEE Transactions on Electron Devices, 2022). No measured shift was compared for Eu.", "limits": "There is no silicon channel, gate metal or fixed charge, and the layer was put at the interface by hand. The potentials have no explicit long-range electrostatics. PET-MAD's energies favour large dipoles more than r²SCAN's do, so it probably exaggerates differences between layers. The slab's free faces can set its gap. The melt's height is fixed by an assumed volume for each oxide, which the added thickness mostly repeats.", "note": "This is one small glass. Its step scatters from glass to glass by 0.6 to 1.2 V, depending on the layer, so only the mean of many is a prediction. A state's shares are of its weight inside VASP's PAW spheres, and another division would give other shares.", "zero_of_the_shifts": "The blank only adds HfO₂ to HfO₂, which should shift nothing, yet its vacuum step lies 0.26 ± 0.05 V from that of the stack with no layer, for an unknown cause. So the zero of these shifts is unsure by about that much, and those from the blank were mostly more negative than the measured ones. This layer's mean shift is negative from the blank and positive from the stack with no layer, so the calculation doesn't show which way it moves a threshold.", "threshold_shift_of_all_cells_V": {"mean": -0.202, "standard_error": 0.072, "cells": 128, "mean_from_the_stack_with_no_layer": 0.062}, "r2SCAN": {"vacuum_step_hafnia_less_silica_eV": -0.989, "slab_gap_eV": 4.316, "highest_filled_state_shares": {"Si": 0.0, "O": 0.83, "Hf": 0.01, "Eu": 0.16, "Al": 0.0}, "lowest_empty_state_shares": {"Si": 0.0, "O": 0.14, "Hf": 0.86, "Eu": 0.0, "Al": 0.0}, "threshold_shift_V": 0.368, "largest_force_left_eV_per_angstrom": 0.34, "dopants": {"Al": {"effective_coordination_number": 4.54, "oxygen_bond_angstrom": 1.84, "share_of_its_oxygens_on_Si": 0.56, "share_of_its_oxygens_on_Hf": 0.44}, "Eu": {"effective_coordination_number": 5.2, "oxygen_bond_angstrom": 2.32, "share_of_its_oxygens_on_Si": 0.65, "share_of_its_oxygens_on_Hf": 0.35}}, "Si_O_Si_bridges": 39, "oxygens_on_one_Si": 18, "O_O_bonds": 0}, "structure_from_the_learned_potentials": {"cell_angstrom": [10.5, 10.5, 29.0], "elements": "Si O O Si Si O O O O Si O O O Si O Si O Si O O O O Si O Si Si Si Si O O Si O O O Si Si Si Si O O O O Si O O O Si O O O O O O O O Si O O O O O O O O O Si O Si O Si O Si O O O Hf O O Hf O Hf Hf Hf O O Hf Hf O Hf O O O Hf O Hf O O O O O Hf Hf O O Hf O Hf O O O O O O Hf Hf O O Hf O O O O O Hf O Hf O O O Hf O Hf O O O Hf Hf O O Hf O O O O O Eu O O O Eu Al Al O Al O Al Eu O O O O Eu O O", "tags": "01111010111010101101110001110011001101001000010100111111110111100010000121221121212121122221121111212221221111211112212212112222221221121211212111111111111111111111", "positions_angstrom": [[6.169, 8.598, 8.515], [9.837, 10.209, 12.267], [9.694, 3.223, 9.652], [8.873, 0.81, 11.643], [2.648, 4.89, 13.35], [3.147, 6.063, 6.756], [4.972, 9.131, 12.247], [7.966, 6.501, 6.012], [5.353, 8.22, 9.866], [9.745, 6.624, 11.673], [3.949, 5.511, 18.756], [3.481, 0.656, 8.175], [3.891, 4.295, 14.264], [1.668, 5.991, 7.446], [2.656, 1.492, 12.07], [1.436, 3.488, 6.146], [3.823, 0.995, 14.337], [0.532, 4.059, 15.435], [7.749, 8.847, 8.706], [9.17, 7.739, 15.991], [4.784, 0.354, 10.229], [0.748, 7.156, 11.316], [9.06, 3.06, 6.492], [9.16, 4.525, 7.137], [2.323, 1.757, 8.363], [9.02, 3.592, 11.085], [6.101, 3.701, 12.036], [1.46, 7.856, 9.979], [2.502, 4.258, 5.133], [5.231, 5.897, 5.356], [9.063, 8.053, 9.259], [4.858, 2.966, 11.281], [0.892, 1.212, 8.885], [1.892, 6.64, 8.926], [4.398, 9.288, 10.707], [0.294, 1.104, 15.715], [6.396, 6.218, 6.5], [2.507, 0.582, 13.444], [6.425, 4.864, 7.437], [9.197, 1.808, 7.526], [9.367, 2.346, 12.063], [5.918, 7.503, 7.355], [6.14, 3.351, 6.86], [2.119, 2.193, 6.811], [5.834, 2.175, 7.929], [2.856, 2.704, 9.617], [3.899, 4.96, 5.783], [2.802, 8.75, 10.377], [10.445, 3.09, 5.552], [4.702, 3.563, 6.111], [2.297, 9.49, 13.201], [7.43, 3.552, 18.298], [7.388, 3.711, 11.037], [9.618, 5.028, 11.543], [5.839, 5.255, 12.545], [3.227, 2.797, 11.217], [1.858, 3.999, 16.4], [9.015, 0.745, 9.988], [7.493, 2.953, 5.977], [6.266, 2.998, 13.515], [8.641, 7.432, 10.729], [0.111, 8.644, 9.358], [1.171, 0.916, 14.349], [9.209, 6.753, 8.343], [0.376, 6.528, 6.525], [5.028, 0.92, 8.594], [7.35, 0.604, 12.105], [9.854, 1.72, 9.008], [5.696, 10.062, 8.094], [9.309, 6.097, 6.895], [1.32, 4.409, 7.506], [3.854, 7.347, 16.645], [7.374, 10.169, 22.049], [5.562, 8.792, 20.139], [2.12, 2.434, 23.814], [5.624, 3.805, 22.339], [6.286, 0.07, 16.501], [3.914, 8.418, 18.015], [3.876, 6.389, 23.442], [2.411, 6.61, 16.889], [2.124, 3.804, 22.341], [5.525, 9.951, 18.298], [9.123, 9.056, 22.342], [3.754, 3.253, 18.025], [5.626, 5.244, 23.865], [7.408, 2.25, 19.782], [0.331, 7.524, 19.706], [7.372, 7.644, 21.857], [0.376, 6.39, 23.442], [0.371, 7.642, 21.857], [9.123, 7.685, 23.815], [3.884, 8.255, 15.317], [2.099, 10.044, 18.425], [5.625, 10.494, 23.864], [2.082, 4.816, 18.398], [7.252, 9.04, 14.351], [9.04, 6.288, 19.853], [0.236, 6.124, 18.02], [2.121, 7.684, 23.817], [0.689, 8.614, 17.935], [2.123, 9.054, 22.343], [7.375, 6.39, 23.441], [3.868, 7.642, 21.858], [5.592, 3.852, 16.126], [0.374, 1.141, 23.439], [0.374, 10.168, 22.051], [0.225, 2.18, 19.786], [5.989, 6.315, 19.597], [2.158, 8.844, 20.143], [9.096, 3.608, 20.284], [0.37, 2.392, 21.855], [0.275, 3.567, 18.375], [5.861, 0.973, 19.521], [9.128, 4.789, 18.529], [7.485, 7.634, 19.75], [9.124, 10.494, 23.865], [3.867, 2.392, 21.856], [5.763, 4.899, 17.942], [0.375, 4.92, 22.052], [2.124, 10.493, 23.866], [2.222, 3.546, 20.153], [5.621, 2.435, 23.81], [2.0, 6.33, 19.894], [3.962, 7.195, 19.818], [2.126, 5.242, 23.867], [3.874, 1.141, 23.44], [9.121, 2.435, 23.811], [3.874, 4.919, 22.052], [5.621, 7.685, 23.813], [9.124, 3.806, 22.339], [7.078, 5.855, 14.664], [7.374, 1.142, 23.438], [3.873, 10.168, 22.052], [9.076, 1.18, 19.377], [5.164, 6.444, 16.713], [5.623, 9.056, 22.341], [3.887, 2.199, 19.677], [7.369, 2.394, 21.855], [7.712, 5.84, 17.433], [7.913, 9.43, 16.214], [9.125, 5.244, 23.865], [9.199, 8.773, 20.253], [7.375, 4.921, 22.049], [5.528, 3.44, 20.172], [3.822, 0.562, 18.117], [6.828, 7.251, 12.967], [1.196, 0.764, 17.003], [2.642, 4.16, 11.88], [1.207, 4.387, 13.992], [10.112, 8.988, 13.913], [2.634, 8.005, 14.114], [8.388, 6.125, 15.818], [2.801, 6.482, 13.287], [0.646, 7.313, 16.653], [10.265, 2.622, 15.604], [5.78, 4.52, 14.458], [3.711, 2.738, 15.909], [9.87, 5.133, 15.799], [9.162, 7.117, 13.104], [7.277, 8.763, 18.049], [1.124, 7.944, 15.056], [5.895, 0.285, 13.538], [9.513, 0.054, 15.614], [1.889, 1.018, 19.735]]}, "structure_after_r2SCAN": {"cell_angstrom": [10.5, 10.5, 29.0], "elements": "Si O O Si Si O O O O Si O O O Si O Si O Si O O O O Si O Si Si Si Si O O Si O O O Si Si Si Si O O O O Si O O O Si O O O O O O O O Si O O O O O O O O O Si O Si O Si O Si O O O Hf O O Hf O Hf Hf Hf O O Hf Hf O Hf O O O Hf O Hf O O O O O Hf Hf O O Hf O Hf O O O O O O Hf Hf O O Hf O O O O O Hf O Hf O O O Hf O Hf O O O Hf Hf O O Hf O O O O O Eu O O O Eu Al Al O Al O Al Eu O O O O Eu O O", "tags": "01111010111010101101110001110011001101001000010100111111110111100010000121221121212121122221121111212221221111211112212212112222221221121211212111111111111111111111", "positions_angstrom": [[6.169, 8.598, 8.515], [9.676, 10.141, 11.811], [9.886, 3.229, 9.667], [8.668, 0.83, 11.48], [2.931, 5.455, 12.9], [3.147, 6.063, 6.756], [4.845, 9.108, 12.234], [7.966, 6.501, 6.012], [5.423, 8.265, 9.925], [9.872, 6.632, 11.744], [4.401, 6.232, 18.212], [3.481, 0.656, 8.175], [4.092, 4.749, 13.825], [1.668, 5.991, 7.446], [2.622, 2.087, 11.806], [1.436, 3.488, 6.146], [3.816, 1.445, 14.031], [0.836, 4.698, 14.994], [7.749, 8.847, 8.706], [9.706, 8.36, 15.56], [4.768, 0.384, 10.225], [0.823, 7.224, 11.296], [9.06, 3.06, 6.492], [9.16, 4.525, 7.137], [2.323, 1.757, 8.363], [9.092, 3.625, 11.028], [6.202, 3.97, 11.718], [1.475, 7.881, 9.923], [2.502, 4.258, 5.133], [5.231, 5.897, 5.356], [9.077, 8.055, 9.261], [4.951, 3.253, 10.957], [0.892, 1.212, 8.885], [1.892, 6.64, 8.926], [4.356, 9.33, 10.663], [0.494, 1.661, 15.277], [6.396, 6.218, 6.5], [2.579, 1.067, 13.053], [6.425, 4.864, 7.437], [9.197, 1.808, 7.526], [9.231, 2.321, 11.994], [5.918, 7.503, 7.355], [6.14, 3.351, 6.86], [2.119, 2.193, 6.811], [5.834, 2.175, 7.929], [2.908, 2.91, 9.366], [3.899, 4.96, 5.783], [2.826, 8.776, 10.233], [10.445, 3.09, 5.552], [4.702, 3.563, 6.111], [2.46, 10.011, 12.636], [7.811, 4.396, 17.765], [7.501, 3.828, 10.747], [9.68, 5.043, 11.586], [5.999, 5.564, 12.089], [3.323, 3.249, 10.901], [2.172, 4.734, 15.912], [8.781, 0.875, 9.834], [7.493, 2.953, 5.977], [6.38, 3.379, 13.236], [8.722, 7.424, 10.77], [0.119, 8.653, 9.312], [1.153, 1.165, 13.86], [9.209, 6.753, 8.343], [0.376, 6.528, 6.525], [5.028, 0.92, 8.594], [7.181, 0.578, 12.002], [9.854, 1.72, 9.008], [5.696, 10.062, 8.094], [9.309, 6.097, 6.895], [1.32, 4.409, 7.506], [4.264, 8.153, 16.173], [7.746, 10.965, 21.541], [5.902, 9.583, 19.663], [2.492, 3.229, 23.306], [5.996, 4.601, 21.831], [6.532, 0.521, 15.916], [4.305, 9.172, 17.559], [4.248, 7.184, 22.934], [2.887, 7.332, 16.436], [2.496, 4.599, 21.833], [5.902, 10.695, 17.859], [9.495, 9.851, 21.834], [3.858, 3.933, 17.63], [5.999, 6.039, 23.357], [7.785, 3.113, 19.274], [0.754, 8.284, 19.201], [7.744, 8.439, 21.349], [0.748, 7.186, 22.934], [0.743, 8.438, 21.349], [9.496, 8.48, 23.307], [4.254, 9.073, 14.832], [2.47, 10.824, 17.957], [5.998, 11.289, 23.356], [2.494, 5.559, 17.929], [7.487, 9.185, 14.125], [9.442, 7.075, 19.227], [0.704, 6.853, 17.519], [2.493, 8.479, 23.309], [1.156, 9.333, 17.426], [2.495, 9.85, 21.835], [7.748, 7.186, 22.933], [4.241, 8.438, 21.35], [5.765, 4.541, 15.779], [0.746, 1.936, 22.931], [0.746, 10.964, 21.543], [0.578, 2.999, 19.3], [6.397, 7.11, 19.09], [2.475, 9.662, 19.667], [9.466, 4.441, 19.759], [0.742, 3.188, 21.347], [0.651, 4.316, 17.856], [6.284, 1.793, 18.935], [9.53, 5.579, 17.866], [7.923, 8.384, 19.308], [9.496, 11.289, 23.357], [4.239, 3.188, 21.348], [6.237, 5.778, 17.343], [0.748, 5.715, 21.544], [2.497, 11.288, 23.358], [2.551, 4.355, 19.724], [5.993, 3.231, 23.302], [2.45, 7.126, 19.38], [4.404, 7.902, 19.325], [2.499, 6.038, 23.358], [4.246, 1.937, 22.932], [9.493, 3.231, 23.303], [4.246, 5.714, 21.543], [5.994, 8.48, 23.305], [9.496, 4.602, 21.831], [7.272, 6.263, 14.179], [7.747, 1.937, 22.93], [4.245, 10.964, 21.544], [9.426, 2.012, 18.887], [5.62, 7.329, 16.184], [5.995, 9.852, 21.832], [4.258, 2.959, 19.227], [7.742, 3.19, 21.346], [8.103, 6.665, 16.781], [8.244, 9.854, 15.814], [9.497, 6.039, 23.357], [9.612, 9.535, 19.759], [7.747, 5.716, 21.541], [5.892, 4.199, 19.691], [4.201, 1.306, 17.629], [6.861, 7.636, 12.446], [1.563, 1.449, 16.465], [2.849, 4.699, 11.437], [1.426, 5.155, 13.54], [10.519, 9.44, 13.584], [3.163, 8.58, 13.49], [8.784, 6.774, 15.04], [3.296, 7.008, 12.774], [1.15, 8.004, 16.176], [10.673, 3.208, 15.018], [5.995, 4.971, 14.046], [3.908, 3.26, 15.569], [10.096, 5.626, 15.494], [9.441, 7.227, 13.184], [7.671, 9.557, 17.688], [1.667, 8.378, 14.517], [5.837, 0.37, 13.674], [9.698, 0.65, 15.311], [2.231, 1.827, 19.213]]}, "run_times": ["melt and quench of 2 cells with the learned potential PET-MAD, 64 runs (164 atoms): 2,429 to 6,359 s each on 4 vCPUs (AMD EPYC, Intel Xeon).", "r²SCAN relaxation in VASP, 128 runs (164 atoms): 1,006 to 4,947 s each on 16 vCPUs (AMD EPYC, Intel Xeon).", "HSE06 single point in VASP, 4 runs (164 atoms): 1,212 to 1,855 s each on 16 vCPUs (AMD EPYC)."]}